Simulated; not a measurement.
{"step": "Mo(CH2CHCH2)Cp(CO)2* → Mo(CH2CHCH2)Cp(CO)* + CO*", "covered_by": "NH*, 16 in the cell, or 9.1 a nm²", "abbreviations": {"Cp": "cyclopentadienyl, C5H5"}, "face": "Mo(110)", "about": "Part of a network of reactions for the thermal atomic layer deposition of Mo on itself. The slab was cut from the crystal at rev-vdW-DF2's lattice (a = 3.149 Å), and is 6.7 Å thick, with its lowest 50% of atoms held. In rev-vdW-DF2's tests of this slab with Cl, CO and an adatom, a finer k-mesh than the energies' moved an energy of adsorption by up to 0.03 eV (1.5%), a wider cell (where the site was the same) by 0.02 eV (0.8%), and more held layers by 0.02 eV (0.9%), where the percentages are of those energies' mean size. ", "method": "Plane-wave PAW DFT in our DFT code. rev-vdW-DF2 made the structures and vibrations, from starts that learned potentials proposed, and r²SCAN+rVV10, optB88-vdW and RPBE are single points on those structures. optB88-vdW is close kin to rev-vdW-DF2, so their agreement shows little. RPBE has no dispersion, so it binds large fragments too weakly, to the slab and to each other. A star marks what is adsorbed. Energies are electronic, with no zero-point energy unless they say so. PET-MAD ran with D3 dispersion. The slab is Mo100, with its lowest 50 atoms held, in a cell of 1.75 nm² by 25 Å, with a dipole correction. Its k-mesh is 2×2 shifted for structures and 3×3 for energies, which are extrapolated from a Gaussian smearing of 0.2 eV. Each energy had a search for lower electronic states. rev-vdW-DF2's also tested for a magnet, and the other methods have spin only where it found one. In a bond or a structure the slab's atoms are marked (s) and the layer's (l), and z is from the slab's highest atom under the layer alone. Atoms count as bonded within 1.22 times the sum of their covalent radii plus 0.1 Å, and hollows of different stacking aren't told apart. Wavenumbers are with the slab held still, so by the reduced mass the stretch of a bond to one of its atoms is too low, by up to about half where that atom is much the lighter. The layer is held still too, so the stretch of a heavy atom's bond to one of its light atoms can be several times too low. The layer's copies are spectators, and whatever the equation names is added to them. Every structure has that same count, which stay whole on the slab but are arranged anew, and its energy is taken against the layer alone, as its own search arranged it, which needn't be the lowest way. What is added can squeeze the spectators into the rest of a small cell, which can cost more than on a wide face at this coverage. Only a metal atom that is added, bare or in a complex, may bond to spectators, and not if one of its ligands is their like. Any other bond to one counts as another species, and so as another step. Whether such a layer would form, or last at a process's temperature, isn't tested here. Each reactant and product is at its lowest found, in a cell of its own with the whole layer. But Mo(CH2CHCH2)Cp(CO)2* was sought by landing the free molecule, so a lower form may lie behind a barrier. A path may pass through such a form, and the values still count from the given one.", "the_layer_alone_in_rev-vdW-DF2": {"copies_by_their_bonds": {"N to 3 Mo": 11, "N to 4 Mo": 5}}, "search": "The learned potential PET-MAD began 18 scans and 40 guesses with the bonds half made, tried tops in 64 further arrangements of the spectators, and refined the lowest. DFT tried 2 of its lowest paths, and a lower one may exist. Moves between sites, of the spectators too, are taken to be faster than the step.", "known_errors": ["Against 15 barriers of small molecules on Ru, Rh, Ir and NiAl, derived from measurements (three are those of functionals that match molecular beams, one of them RPBE), the mean absolute error was 0.41 eV (46% of the mean size) in rev-vdW-DF2, 0.50 (55%) in r²SCAN+rVV10, 0.35 (39%) in optB88-vdW and 0.16 (18%) in RPBE. On average rev-vdW-DF2 put the 7 from the gas 0.56 eV (77%) too low, the 5 splittings on the surface 0.29 eV (31%) too low and the 3 recombinations 0.28 eV (22%) too high. In rev-vdW-DF2, 29 differences between them of over 0.2 eV (0.87 on average) were 58% off, and 86% had the right sign. So rev-vdW-DF2 missed our pass mark (0.2 eV and 25%, with differences under 50% off and 85% right in sign). RPBE met it. Trends between faces are barely tested. No measured case had a halogen, a precursor or a large ligand, or was on Mo or a silicide.", "In all 26 whole reactions that were checked against tabulated enthalpies (of metal halides, carbonyls and RuO₄), all four methods put the way from the gaseous precursor to the film too far uphill, by a mean 1.6 to 1.9 eV a molecule (47% to 57% of the mean size). Their spread doesn't show this error, and how it's shared among the steps is unknown.", "That check is of clean faces. Among spectators only two values were checked, water's binding among O on Ru and CO's barrier to burning among O on Rh (with 0.44 of a layer, against the measured 0.5), and the mean absolute error was 0.18 eV (20% of the mean size) in rev-vdW-DF2, 0.33 (37%) in r²SCAN+rVV10, 0.18 (21%) in optB88-vdW and 0.27 (30%) in RPBE. These are too few for a pass.", "A lower arrangement may exist. A fragment that is no step's reactant has seldom had such a start.", "Of 161 random states and tops on covered faces, a search twice as long from another seed found one lower by over 0.1 eV for 29 (18%), by 1.12 eV at most, and only a higher one for 25. It found one for 1 of the 2 that had none.", "In 14 random cases with no spin in the narrower cells, VASP's r²SCAN+rVV10 gave the saddles' heights over their two ends within 0.008 eV of this program's on average (1.0% of their mean size), and 0.04 eV at worst."], "outcome": "The top is a saddle that was converged on DFT's forces, with a negative curvature along its mode. DFT relaxations from its two sides gave the structures before and after it. Those could stop at 0.05 eV/Å, so either may be a shelf and no true minimum.", "top_above_the_reactants_eV": {"covered": {"rev-vdW-DF2": 1.14, "r²SCAN+rVV10": 1.18, "optB88-vdW": 1.09, "RPBE": 0.97, "range": "0.21 eV, 19% of their mean size (0.09 eV without RPBE)"}, "clean": {"rev-vdW-DF2": 0.38, "r²SCAN+rVV10": 0.42, "optB88-vdW": 0.35, "RPBE": 0.4}}, "top_above_the_free_molecule_eV": {"covered": {"rev-vdW-DF2": -1.89, "r²SCAN+rVV10": -2.41, "optB88-vdW": -1.61, "RPBE": 1.52, "range": "3.93 eV, 212% of their mean size (0.80 eV without RPBE)", "signs": "differ, but only by RPBE's"}, "clean": {"rev-vdW-DF2": -4.79, "r²SCAN+rVV10": -5.32, "optB88-vdW": -4.5, "RPBE": -1.93}}, "rise_of_the_top_from_the_clean_face_eV": {"rev-vdW-DF2": 2.9, "r²SCAN+rVV10": 2.92, "optB88-vdW": 2.9, "RPBE": 3.44, "range": "0.54 eV, 18% of their mean size (0.02 eV without RPBE)", "signs": "agree"}, "entrance": "PET-MAD pressed the molecule through the layer onto the slab and lifted it off in several ways, and DFT relaxed only the highest point of the lowest one or two, with the height of its centre held and springs that keep its bonds from stretching far, which can raise it. A point whose layer then moved by over 0.8 Å is passed over, so the easiest way in may be lower. It lay 4.3 Å from the slab, and at -0.26 eV against the free molecule in rev-vdW-DF2. So no clear barrier over the gas was seen, but the potential may hide one further in.", "rates": {"about": "By transition-state theory, at kT/h over the highest in free energy of the top and the two sides, with no tunnelling, diffusion or count of equivalent paths. Where two fragments meet, a constant is per site, and is to be multiplied by both coverages. The adsorbate's atoms vibrate harmonically on a rigid slab, with imaginary modes and those under 50 cm⁻¹ raised to that, which understates the entropy of what is loosely bound. They leave out the layer's own vibrations and the entropy of its arrangements. The products apart have no energy here, so no rise to them is counted.", "°C": [200, 300, 400], "forward": {"rev-vdW-DF2_zero_point_change_to_the_top_eV": -0.03, "rev-vdW-DF2_prefactor_over_the_top_at_300_°C_per_s": "2.0e+13", "log10_rate_constant_per_s": {"rev-vdW-DF2": [1.4, 3.5, 5.1], "r²SCAN+rVV10": [1.0, 3.2, 4.8], "optB88-vdW": [2.0, 4.0, 5.5], "RPBE": [3.3, 5.1, 6.4], "range": [2.3, 1.9, 1.6], "range_without_RPBE": [1.0, 0.8, 0.7]}}, "from_the_gas": {"about": "Of an ideal gas that is trapped at every collision, and then either leaves or takes this step, on 15 sites a nm². It assumes a free way to where the path begins, which may be a ready hole in the layer, so the real chance may be orders of magnitude lower.", "collisions_per_site_and_s_at_10_Pa": [5000.0, 4600.0, 4200.0], "log10_chance_per_collision_if_the_way_in_is_free": {"rev-vdW-DF2": [0.0, 0.0, 0.0], "r²SCAN+rVV10": [0.0, 0.0, 0.0], "optB88-vdW": [0.0, 0.0, 0.0], "RPBE": [-23.3, -20.6, -18.6], "range": [23.3, 20.6, 18.6], "range_without_RPBE": [0.0, 0.0, 0.0]}}}, "in_rev-vdW-DF2": {"apart": {"Mo(CH2CHCH2)Cp(CO)2*": "Mo to 4 Mo; C to 2 Mo; C to 1 Mo; C to 3 Mo (×3); H to 1 Mo; O to 2 Mo; O to 1 Mo"}, "along_the_path": {"before": {"eV_against_the_top_on_the_structures_mesh": -1.14, "parting_Mo1–C22_Å": 2.03, "bonded": "Mo to 4 Mo; C to 2 Mo; C to 1 Mo; C to 3 Mo (×3); H to 1 Mo; O to 2 Mo; O to 1 Mo"}, "top": {"eV_against_the_top_on_the_structures_mesh": 0.0, "parting_Mo1–C22_Å": 2.85, "bonded": "Mo to 3 Mo; C to 2 Mo; C to 1 Mo; C to 3 Mo (×3); O to 2 Mo"}, "after": {"eV_against_the_top_on_the_structures_mesh": -0.38, "parting_Mo1–C22_Å": 4.55, "bonded": "Mo to 4 Mo; C to 2 Mo (×2); C to 1 Mo; C to 3 Mo (×2); O to 2 Mo"}}, "at_the_top": {"bonds_to_the_slab_Å": {"Mo1–Mo(s)": [2.55, 3.04, 3.09], "C2–Mo(s)": [2.37, 2.42], "C5–Mo(s)": [2.18], "C7–Mo(s)": [2.33, 2.41, 2.53], "C20–Mo(s)": [2.1, 2.32, 2.37], "O21–Mo(s)": [2.19, 2.25], "C22–Mo(s)": [2.09, 2.5, 2.55]}, "own_bonds_Å": {"Mo1–C5": 2.36, "C2–C5": 1.5, "C5–C7": 1.52, "Mo1–C10": 2.53, "Mo1–C12": 2.44, "C10–C12": 1.42, "Mo1–C14": 2.35, "C12–C14": 1.43, "Mo1–C16": 2.36, "C14–C16": 1.42, "Mo1–C18": 2.46, "C10–C18": 1.42, "C16–C18": 1.43, "Mo1–C20": 1.98, "C20–O21": 1.34, "C22–O23": 1.21}, "bader_charge_e": -2.49, "bader_charges_e": {"Mo1": 1.01, "C2": -0.35, "C5": -0.39, "C7": -0.37, "C10": -0.1, "C12": -0.13, "C14": -0.13, "C16": -0.11, "C18": -0.13, "C20": -0.18, "O21": -1.09, "C22": 0.36, "O23": -1.16}, "work_function_eV": {"the_layer_alone": 3.08, "with_it": 3.18}, "wavenumbers_cm-1": "146i 63 81 97 132 145 171 175 213 229 240 268 281 284 296 315 342 353 356 361 398 398 422 469 497 559 577 582 595 645 736 768 785 816 823 826 899 903 911 968 991 1000 1015 1034 1051 1051 1087 1117 1140 1144 1164 1240 1343 1346 1357 1385 1414 1424 1567 2698 2877 2980 2990 3026 3113 3136 3156 3159 3175", "to_the_nearest_spectators_Å": ["H3–H(l) 1.92", "O21–N(l) 2.54", "H8–N(l) 2.62"], "structure_Å": "Mo1 0.00 0.00 2.28; C2 0.26 -3.18 1.93; H3 0.00 -4.16 2.37; H4 1.23 -2.86 2.33; C5 -0.85 -2.21 2.23; H6 -0.90 -1.90 3.28; C7 -2.19 -2.76 1.78; H8 -2.22 -3.86 2.01; H9 -2.99 -2.32 2.38; C10 -0.37 -0.38 4.75; H11 -0.86 -1.26 5.16; C12 1.02 -0.27 4.48; H13 1.77 -1.03 4.63; C14 1.25 1.05 3.97; H15 2.21 1.47 3.70; C16 0.00 1.71 3.91; H17 -0.18 2.73 3.58; C18 -1.02 0.81 4.36; H19 -2.08 1.03 4.43; C20 -0.81 1.56 1.37; O21 -1.31 2.78 1.66; C22 2.76 -0.06 1.56; O23 3.20 -0.41 2.63; Mo(s) -0.69 -1.97 0.07; Mo(s) -1.82 0.53 -0.16; Mo(s) 0.95 0.73 0.03; Mo(s) 0.34 -4.37 -0.11; Mo(s) -2.33 -4.46 -0.09; Mo(s) -3.43 -1.95 -0.02; Mo(s) -0.08 3.20 -0.10; Mo(s) -2.80 3.18 0.03; Mo(s) 1.94 -1.78 -0.13; Mo(s) 3.63 0.80 -0.14; H(l) -0.92 -5.80 1.96; N(l) -2.78 4.80 1.24; N(l) -3.63 -5.80 0.95"}}, "notes": ["In RPBE the reactant lies above the free molecule at this structure, so barriers and rates from that state mean little there."], "doubts": ["Some of these results are doubtful; see the notes after them."], "notes_on_the_results": {"doubts": ["On PET-MAD 19 of 112 starts of Mo(CH2CHCH2)Cp(CO)2* on the clean face broke up, so it may split as it lands. Its state is only the lowest that stayed whole."]}, "run_times": ["a search for a fragment's layers with the learned potential PET-MAD (158 atoms): 1,638 s on 16 vCPUs (AMD EPYC).", "anneals by molecular dynamics, and relaxations with a learned potential, and not DFT (132 atoms): 91 s on one shared H100.", "relaxations with a learned potential, and not DFT (132 atoms): 2 s on one shared H100.", "rev-vdW-DF2 relaxation of a slab in our DFT code, 4 runs (132 atoms): 108 to 165 s each on 16 vCPUs (AMD EPYC).", "rev-vdW-DF2 single point on a slab in our DFT code, with a search for lower electronic states, 3 runs (132 atoms): 90 to 723 s each on 16 vCPUs (AMD EPYC).", "a search for a fragment's poses with the learned potential PET-MAD (123 atoms): 1,533 s on 16 vCPUs (AMD EPYC).", "a search for a step's saddles with the learned potential PET-MAD, 2 runs (123 to 155 atoms): 1,492 to 5,543 s each on 16 vCPUs (AMD EPYC, Intel Xeon).", "a search for a fragment's poses among spectators with the learned potential PET-MAD (155 atoms): 2,896 s on 16 vCPUs (AMD EPYC).", "rev-vdW-DF2 search for a saddle and its ends in our DFT code, with the learned potential PET-MAD choosing the steps (155 atoms): 9,285 s on 16 vCPUs (Intel Xeon).", "r²SCAN+rVV10 single point on a slab in our DFT code, with a search for lower electronic states, 2 runs (132 to 155 atoms): 503 to 1,047 s each on 16 vCPUs (AMD EPYC, Intel Xeon).", "optB88-vdW single point on a slab in our DFT code, with a search for lower electronic states, 2 runs (132 to 155 atoms): 146 to 181 s each on 16 vCPUs (AMD EPYC).", "RPBE single point on a slab in our DFT code, with a search for lower electronic states, 2 runs (132 to 155 atoms): 115 to 142 s each on 16 vCPUs (AMD EPYC).", "a run of our DFT code that needed more memory (155 atoms): 419 s on 16 vCPUs (AMD EPYC).", "rev-vdW-DF2 single point on a slab in our DFT code, with a search for lower electronic states (155 atoms): 672 s on 32 vCPUs (Intel Xeon).", "rev-vdW-DF2 force constants of an adsorbate by finite differences in our DFT code, 4 runs (155 atoms): 2,037 to 5,608 s each on 16 vCPUs (AMD EPYC, Intel Xeon)."]}